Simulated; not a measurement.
{"fragment": "CHCC", "formula": "C3H", "face": "TaSi₂(10-12)", "about": "Part of a network of reactions for the thermal atomic layer deposition of TaSi2 on itself. The slab was cut from the crystal at rev-vdW-DF2's lattice (a = 4.800, c = 6.586 Å), and is 7.6 Å thick, with its lowest 52% of atoms held and Si outermost. In rev-vdW-DF2 it had the lowest surface energy of 24 endings of 6 low-index faces that aren't polar, each in its smallest cell, at chemical potentials midway between those of the film's equilibria with its two neighbouring solids. In rev-vdW-DF2's tests of this slab with Cl, CO and an adatom, a finer k-mesh than the energies' moved an energy of adsorption by up to 0.009 eV (0.6%), a wider cell (where the site was the same) by 0.01 eV (0.7%), and more held layers by 0.06 eV (3.8%), where the percentages are of those energies' mean size.", "method": "Plane-wave PAW DFT. rev-vdW-DF2 made the structures and vibrations, from starts that learned potentials proposed, and r²SCAN+rVV10, optB88-vdW and RPBE are single points on those structures. optB88-vdW is close kin to rev-vdW-DF2, so their agreement shows little, and RPBE has no dispersion, so it binds large fragments too weakly. A star marks what is adsorbed. Each fragment is alone in its cell on a clean face, where a film that grows is crowded and rough. Energies are electronic, with no zero-point energy unless they say so. The slab is Ta27Si60, with its lowest 45 atoms held, in a cell of 1.53 nm² by 22.5 Å, with a dipole correction. Its k-mesh is 2×2 shifted for structures and 3×3 shifted for energies, which are extrapolated from a Gaussian smearing of 0.2 eV. Each energy had a search for lower electronic states. rev-vdW-DF2's also tested for a magnet, and the other methods have spin only where it found one. Free molecules and solids were relaxed in rev-vdW-DF2 too, in cells and meshes of their own, and each method has one cutoff for them and the slab. Atoms count as bonded within 1.22 times the sum of their covalent radii plus 0.1 Å, and hollows of different stacking aren't told apart. Wavenumbers are with the slab held still, so by the reduced mass the stretch of a bond to one of its atoms is too low, by up to about half where that atom is much the lighter.", "search": "The learned potential PET-MAD relaxed 112 starts, which were made by docking it at random sites. It then tried 64 changes to the lowest. Another learned potential relaxed 144 more starts. DFT relaxed 3 of the proposed structures.", "known_errors": ["Against 9 binding energies of H, O and small molecules on Ru, Rh and Ir, derived from measurements, the mean absolute error was 0.33 eV (29% of the mean size) in rev-vdW-DF2, 0.49 (43%) in r²SCAN+rVV10, 0.33 (29%) in optB88-vdW and 0.29 (25%) in RPBE. In rev-vdW-DF2, all of them were too strong. RPBE's error is mostly that of NH₃ and two alkanes, which it binds too weakly or not at all. In rev-vdW-DF2, 7 differences between them of over 0.2 eV (0.61 on average) were 25% off, and 100% had the right sign. So rev-vdW-DF2 missed our pass mark (0.2 eV and 25%, with differences under 50% off and 85% right in sign). Trends between faces are barely tested. No measured case had a halogen, a precursor or a large ligand, or was on Mo or a compound.", "A random 75 early fragments were searched again, about three times as hard and from another seed. In rev-vdW-DF2 that found a state over 0.1 eV lower (3% of a mean formation energy) in 6 of them, by at most 0.8 eV. The larger ones among them had had about 50 to 65 starts on PET-MAD, where later ones have 112."], "formation_energy_eV": {"reaction": "3 CH4(g) → CHCC* + 5.5 H2(g)", "rev-vdW-DF2": 3.59, "r²SCAN+rVV10": 4.07, "optB88-vdW": 3.57, "RPBE": 4.67, "range": "1.10 eV, 28% of their mean size (0.50 eV without RPBE)", "signs": "agree"}, "in_rev-vdW-DF2": {"bonded": "C to 1 Si and 2 Ta; C to 2 Ta; C to 1 Si and 1 Ta", "bonds_to_the_slab_Å": {"C1–Si(s)": [1.82], "C1–Ta(s)": [2.33, 2.35], "C2–Ta(s)": [2.27, 2.43], "C3–Si(s)": [1.85], "C3–Ta(s)": [2.41]}, "own_bonds_Å": {"C1–C2": 1.34, "C2–C3": 1.41, "C3–H4": 1.1}, "bader_charge_e": -2.29, "bader_charges_e": {"C1": -1.11, "C2": -0.41, "C3": -0.84, "H4": 0.07}, "work_function_eV": {"clean": 4.94, "with_it": 4.75}, "d_band_centre_of_the_bonded_atoms_when_clean_eV": 0.59, "largest_move_of_a_slab_atom_Å": 1.01, "wavenumbers_cm-1": "182 287 334 399 491 522 621 743 1050 1161 1570 3015", "poses_and_their_eV_above_it_on_the_structures_mesh": [["C to 1 Si and 2 Ta; C to 2 Ta; C to 1 Si and 1 Ta", 0.0], ["C to 1 Si and 2 Ta; C to 2 Ta; C to 1 Si and 1 Ta", 0.19], ["C to 2 Si and 1 Ta; C to 2 Ta; C to 1 Si and 1 Ta", 0.46]], "structure_Å": "C1 0.00 0.00 0.10; C2 0.60 1.18 0.31; C3 1.86 1.63 0.71; H4 2.28 1.20 1.63; Ta(s) -1.00 1.36 -1.51; Ta(s) 1.96 0.16 -1.19; Si(s) -1.38 -1.17 -0.06; Si(s) 2.82 2.81 -0.36"}, "notes_on_the_results": {"doubts": ["It moves an atom of the slab by 1.01 Å, so it doesn't simply lie on the face as that was cut."]}, "run_times": ["a search for a fragment's poses with the learned potential PET-MAD (91 atoms): 431 s on 16 vCPUs (AMD EPYC).", "relaxations with a learned potential, and not DFT (91 atoms): 16 s on one shared H100.", "rev-vdW-DF2 relaxation of a slab, 4 runs (87 to 91 atoms): 36 to 191 s each on 16 vCPUs (AMD EPYC, Intel Xeon).", "rev-vdW-DF2 single point on a slab, with a search for lower electronic states, 3 runs (87 to 91 atoms): 24 to 279 s each on 16 vCPUs (AMD EPYC).", "r²SCAN+rVV10 single point on a slab, with a search for lower electronic states, 2 runs (87 to 91 atoms): 109 to 204 s each on 16 vCPUs (AMD EPYC).", "optB88-vdW single point on a slab, with a search for lower electronic states, 2 runs (87 to 91 atoms): 45 to 61 s each on 16 vCPUs (AMD EPYC).", "RPBE single point on a slab, with a search for lower electronic states, 2 runs (87 to 91 atoms): 39 to 74 s each on 16 vCPUs (AMD EPYC, Intel Xeon).", "rev-vdW-DF2 force constants of an adsorbate by finite differences in the DFT code (91 atoms): 421 s on 16 vCPUs (AMD EPYC)."]}